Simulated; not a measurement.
{"formula": "K2NiF4", "space_group": "I4/mmm", "property": "relaxed structure and formation energy", "method": {"name": "r²SCAN+U (U = 2.4 eV on Ni)", "program": "dft", "known_error": "On oxides and halides with a U in our tests, it missed measured formation enthalpies by 0.03 eV per atom and volumes by 1% on average. Its competing phases and elements may have used any of our builds. Put on one zero, their energies agreed within 0.13 meV per atom in nine of ten, but about one magnetic run in fifty ended in another state."}, "notes": ["A learned potential took the relaxation's first steps, and DFT finished it. No distortion of lower symmetry was looked for, except any that an order of spins or orbitals brings, so the crystal may be unstable against one.", "The hull is built from a list of measured and predicted phases of these elements, in the same method. Most of those were relaxed by a learned potential and then loosely by DFT, which in a few left the potential's cell as it was.", "The energies of the metals with a U, and of O₂, F₂ and Cl₂, each have a shift that is fitted to measured formation enthalpies.", "In our tests on fluorides of Cr and Co, the method favoured the metal's higher valence by about 0.2 eV per metal atom, which bears on the energy above the hull.", "A label such as F1 counts that element's sites, in the structure's order.", "The formation energy is relative to bcc K, Ni's fitted energy and F₂'s fitted energy.", "Its gap is called direct or indirect in the zone of the magnetic cell, which is twice as large as the crystal's primitive cell and folds its bands.", "In our tests on five chlorides and bromides, the gap in r²SCAN with a U was up to 1.5 eV too narrow. We have tested no fluoride, whose gap may be several eV too narrow.", "r²SCAN+U can choose the wrong magnetic order, or give one to a crystal that really has none."], "structure": {"cell": {"a": 4.01, "c": 13.039}, "sites": [["K", "4e", 0, 0, 0.3548], ["Ni", "2a", 0, 0, 0], ["F", "4c", 0, 0.5, 0], ["F", "4e", 0, 0, 0.1539]], "relaxed_in": "r²SCAN+U (U = 2.4 eV on Ni)", "before_relaxation": {"source": "a measured one from the Crystallography Open Database", "space_group": "I4/mmm", "cell": {"a": 4.013, "c": 13.088}, "sites": [["K", "4e", 0, 0, 0.3538], ["Ni", "2a", 0, 0, 0], ["F", "4c", 0, 0.5, 0], ["F", "4e", 0, 0, 0.1533]]}}, "values": {"formation_energy_eV_per_atom": -2.765, "energy_above_hull_meV_per_atom": 0, "band_gap_eV": 5.23, "gap_is_direct": false, "least_direct_gap_eV": 5.27, "density_g_per_cm3": 3.37, "volume_Å3_per_atom": 14.98, "magnetic_order": "antiferromagnetic", "kind_of_order_is_decided_in_this_method": true, "net_moment_μB_per_formula_unit": 0.0, "dimensions_of_bonding": 3, "is_polar": false, "nearest_neighbours_Å": {"Ni–F": 2.0, "K–F": 2.62}, "neighbours": {"K": "9 F (1 at 2.62, 4 at 2.76 and 4 at 2.84 Å)", "Ni": "6 F (4 at 2.00 and 2 at 2.01 Å) [NiF₆ octahedron]", "F1": "2 Ni at 2.00 Å (180° apart) and 4 K at 2.76 Å", "F2": "1 Ni at 2.01 Å and 5 K (1 at 2.62 and 4 at 2.84 Å)"}, "shortest_distances_of_other_pairs_Å": {"K–Ni": 3.41, "K–K": 3.79}, "lowest_mixture_of_other_formulas": [{"formula": "K3Ni2F7", "space_group": "I4/mmm", "share_of_atoms": 0.857, "formation_energy_eV_per_atom": -2.728, "structure_is_from": "the Materials Project"}, {"formula": "KF", "space_group": "Fm-3m", "share_of_atoms": 0.143, "formation_energy_eV_per_atom": -2.939, "structure_is_from": "the Materials Project"}], "energy_above_that_mixture_meV_per_atom": -6}, "measured": ["Measured at an unlisted temperature: a = 4.013 Å and c = 13.088 Å (Yeh et al., Acta Crystallographica B, 1993; COD 2101024). The relaxed volume is 0.5% smaller. In the measured cell, the relaxed fractional coordinates put every atom within 0.02 Å of its measured place.", "The measured magnetic order is antiferromagnetic, with neighbouring spins antiparallel in the NiF₂ planes, at low temperature (quoted by Bossini et al., arXiv:1710.03143, 2017).", "The measured Néel temperature is about 96 K (quoted by Bossini et al., arXiv:1710.03143, 2017).", "The measured direction of the moments is along c (quoted by Knee et al., Physical Review B, 2003).", "The measured refractive index is 1.432, with very low double refraction, on a powder (Swanson et al., NBS Monograph 25, Section 10, 1972).", "A real order can be non-collinear, or repeat over a longer distance than any of the few arrangements that are calculated.", "Measured: volume 14.99 Å³/atom (diffraction).", "Measured: volume 15.06 Å³/atom (diffraction)."], "notes_on_the_results": {"notes": ["Through its 6 F, Ni shares corners with 4 Ni (Ni–F–Ni 180°). That count leaves out K.", "Learned potentials relaxed some other structures of this formula and put them higher, and DFT didn't calculate them. The nearest are in space groups Imma and C2/m, and are estimated to lie about 130 and 130 meV per atom higher.", "The relaxed crystal is itself among the listed phases, one from the Materials Project, and the Materials Project or the COD lists a sample in its space group.", "Occupations of the d shells' natural orbitals, out of 1 for each spin, with U = 2.4 eV on Ni: Ni, majority 1.00 × 4, 0.99 and minority 1.00 × 3, 0.11, 0.10."]}, "run_times": {"relaxation_and_ground_state": ["r²SCAN+U single point, 8 runs: from 5 s (7 atoms, 100 k-points, light settings) to 11 s (14 atoms, 64 k-points, spin-polarised, light settings) on 4 vCPUs (AMD EPYC), summing to 61 s.", "r²SCAN+U single point (14 atoms, 200 k-points, spin-polarised): 8 s on 16 vCPUs (AMD EPYC).", "r²SCAN+U relaxation (7 atoms, 100 k-points, spin-polarised, 5 steps): 10 s on 4 vCPUs (AMD EPYC).", "r²SCAN+U single point with band energies, 2 runs (14 atoms, 200 k-points, spin-polarised): 10 s (bands at 16 k-points) and 12 s (bands at 59 k-points) on 16 vCPUs (AMD EPYC).", "Together these used 13 vCPU-minutes."]}}